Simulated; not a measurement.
{"formula": "BaCa2Bi2", "space_group": "P-3m1", "property": "Raman spectrum", "method": {"name": "harmonic modes at Γ, from force constants by displacements in r²SCAN+rVV10, and Born charges and Raman tensors by perturbation theory in r²SCAN, with Placzek's formula for a powder's areas at 532 nm and 300 K, off resonance", "program": "The DFT code, with our own scripts for the modes, their symmetries and their areas", "known_error": "In our tests on 40 insulators, half of 110 measured Raman lines were met within 1.4%, and nine in ten within 7%; the line of largest area was the one that is measured strongest in 8 of 10 crystals (whose spectra we took from memory), and no efficiency was set against a measured one."}, "notes": ["Strongest means of largest area. Widths aren't calculated, and a narrow line may stand taller.", "Only a few kinds of bond are examined in naming a mode's motion, so it may also stretch others.", "The vibrations are calculated without spin–orbit coupling, which can shift them with such heavy atoms.", "The remaining notes are on the crystal's structure and ground state.", "Without spin–orbit coupling, the gap in r²SCAN+rVV10 of a compound of Pb, Bi or Po can be far wider than the real one, as it is in PbTe and Bi₂Te₃.", "With spin–orbit coupling a gap in r²SCAN+rVV10 is usually too narrow, so it needn't be nearer the real one than the gap without."], "caution": "Some of these results are doubtful; see the notes after them.", "values": {"lines_allowed_by_symmetry": 4, "strongest_line_cm-1": 76, "strongest_line_percent_of_area": 60, "strongest_line_efficiency_1e-9_per_cm_per_sr": 1500, "total_efficiency_1e-9_per_cm_per_sr": 2500, "lines": [{"frequency_cm-1": 56, "symmetry": "Eg", "area_percent_of_strongest": 46, "kinetic_energy_and_motion": "Bi 92%"}, {"frequency_cm-1": 76, "symmetry": "A1g", "area_percent_of_strongest": 100, "kinetic_energy_and_motion": "Bi 100%"}, {"frequency_cm-1": 161, "symmetry": "A1g", "area_percent_of_strongest": 21, "kinetic_energy_and_motion": "Ca 100%; stretches Ca–Bi"}, {"frequency_cm-1": 176, "symmetry": "Eg", "area_percent_of_strongest": "<1", "kinetic_energy_and_motion": "Ca 92%; stretches Ca–Bi"}], "optical_modes_by_where_symmetry_allows_them": {"Raman": "2A1g + 2Eg", "infrared": "2A2u + 2Eu"}, "mean_electronic_permittivity": 7.83}, "structure": {"cell": {"a": 5.243, "c": 8.428}, "sites": [["Ba", "1a", 0, 0, 0], ["Ca", "2d", "1/3", "2/3", 0.3631], ["Bi", "2d", "1/3", "2/3", 0.7525]], "relaxed_in": "r²SCAN+rVV10", "starting_structure": "a calculated one from the Open Quantum Materials Database"}, "ground_state": {"method": "r²SCAN+rVV10", "program": "dft", "energy_above_hull_meV_per_atom": 0, "magnetic_order": "none"}, "notes_on_the_results": {"notes": ["In the vibration at 76 cm⁻¹, with the largest move of an atom taken as 0.1 Å, the first-order changes of length include +0.03 to +0.09 Å for Ca–Bi (3.18 to 3.28 Å long, and changing most at 3.28) and −0.06 Å for Ba–Bi (3.68 Å long).", "With a least direct gap of only 1.75 eV in r²SCAN+rVV10, the Raman strengths are rough, and in our test a gap of 1.2 eV gave ZnO the wrong strongest line. They grow fast as a gap narrows, so any error in the gap shows in them, and a laser of 2.33 eV that is near the real gap, or above it, gives other strengths, by resonance.", "A separate calculation of its harmonic spectrum, by frozen waves, found no imaginary mode at its own wavevectors."]}, "run_times": {"this_property": ["r²SCAN+rVV10 finite-difference Γ-point phonons with their ground state (5 atoms, 100 k-points): 18 s on 16 vCPUs (AMD EPYC).", "r²SCAN DFPT permittivity and Born charges with their ground state (5 atoms, 100 k-points, 245-point k-mesh for the density and further k-points of its own for the field's response): 84 s on 4 vCPUs (AMD EPYC).", "r²SCAN DFPT Raman tensors and χ⁽²⁾ with their ground state (5 atoms, 75 k-points, 486-point k-mesh for the density and further k-points of its own for the field's response): 2.2 min on 16 vCPUs (Intel Xeon).", "Together these used 46 vCPU-minutes."]}}